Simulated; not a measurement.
{"formula": "Sc5HfNi6", "space_group": "Immm", "property": "relaxed structure and formation energy", "method": {"name": "r²SCAN", "program": "dft", "known_error": "On alloys and other crystals with few anions or none in our tests, it missed measured formation enthalpies by 0.05 eV per atom and volumes by 1.5% on average. Its competing phases and elements may have used any of our builds. Put on one zero, their energies agreed within 0.13 meV per atom in nine of ten, but about one magnetic run in fifty ended in another state."}, "notes": ["A learned potential took the relaxation's first steps, and DFT finished it. No distortion of lower symmetry was looked for, except any that an order of spins or orbitals brings, so the crystal may be unstable against one.", "The values with spin–orbit coupling rest on a further run, with no atom moved. All the others leave it out.", "The hull is built from a list of measured and predicted phases of these elements, in the same method. Most of those were relaxed by a learned potential and then loosely by DFT, which in a few left the potential's cell as it was.", "In our tests the cohesive energies of 22 transition metals missed by 0.4 eV per atom on average, and a compound carries its elements' errors in proportion.", "The states at the Fermi level are averaged over about 0.1 eV.", "A label such as Sc1 counts that element's sites, in the structure's order.", "The formation energy is relative to hcp Sc (ferromagnetic in r²SCAN, unlike the real metal; the moments lower that metal by about 40 meV per Sc atom), hcp Hf and ferromagnetic fcc Ni.", "Our list of phases has no other structure of this formula, so none was compared."], "values": {"formation_energy_eV_per_atom": -0.462, "energy_above_hull_meV_per_atom": 9, "cohesive_energy_eV_per_atom": 5.0, "band_gap_eV": 0.0, "states_at_fermi_level_per_eV_per_atom": 0.73, "unenhanced_sommerfeld_coefficient_mJ_per_K2_per_mol_of_atoms": 1.71, "density_g_per_cm3": 6.68, "volume_Å3_per_atom": 15.66, "magnetic_order": "none", "formation_energy_with_spin_orbit_eV_per_atom": -0.464, "band_gap_with_spin_orbit_eV": 0.0, "states_at_fermi_level_with_spin_orbit_per_eV_per_atom": 0.73, "dimensions_of_bonding": 3, "is_polar": false, "nearest_neighbours_Å": {"Hf–Ni": 2.66, "Sc–Ni": 2.7}, "neighbours": {"Sc1": "8 Ni (4 at 2.70 and 4 at 2.78 Å), 4 Sc at 3.14 Å and 2 Hf at 3.15 Å", "Sc2": "8 Ni (4 at 2.71, 2 at 2.72 and 2 at 2.77 Å), 4 Sc (2 at 3.13 and 2 at 3.15 Å) and 2 Hf at 3.18 Å", "Sc3": "8 Ni (4 at 2.75 and 4 at 2.77 Å) and 6 Sc (2 at 3.13, 2 at 3.14 and 2 at 3.15 Å)", "Hf": "8 Ni (4 at 2.66 and 4 at 2.68 Å) and 6 Sc (2 at 3.15 and 4 at 3.18 Å)", "Ni1": "2 Hf at 2.68 Å, 6 Sc (2 at 2.72, 2 at 2.77 and 2 at 2.78 Å) and 5 Ni (1 at 2.98 and 4 at 3.11 Å)", "Ni2": "1 Hf at 2.66 Å, 7 Sc at 2.70 to 2.77 Å and 3 Ni (1 at 3.07 and 2 at 3.11 Å)"}, "lowest_mixture_of_other_formulas": [{"formula": "ScNi", "space_group": "Pm-3m", "share_of_atoms": 0.833, "formation_energy_eV_per_atom": -0.466, "structure_is_from": "the Materials Project"}, {"formula": "HfNi", "space_group": "Cmcm", "share_of_atoms": 0.167, "formation_energy_eV_per_atom": -0.5, "structure_is_from": "the Materials Project"}], "energy_above_that_mixture_meV_per_atom": 9}, "structure": {"cell": {"a": 4.453, "b": 6.306, "c": 13.386}, "sites": [["Sc", "2a", 0, 0, 0], ["Sc", "4i", 0, 0, 0.3299], ["Sc", "4j", 0.5, 0, 0.1655], ["Hf", "2d", 0.5, 0, 0.5], ["Ni", "4h", 0, 0.2363, 0.5], ["Ni", "8l", 0, 0.2565, 0.1618]], "relaxed_in": "r²SCAN", "before_relaxation": {"source": "a calculated one from the Alexandria database", "space_group": "Immm", "cell": {"a": 4.498, "b": 6.316, "c": 13.501}, "sites": [["Sc", "2a", 0, 0, 0], ["Sc", "4i", 0, 0, 0.3301], ["Sc", "4j", 0.5, 0, 0.1656], ["Hf", "2d", 0.5, 0, 0.5], ["Ni", "4h", 0, 0.2362, 0.5], ["Ni", "8l", 0, 0.2566, 0.1619]]}}, "notes_on_the_results": {"notes": ["The relaxed crystal is itself among the listed phases, one from Alexandria.", "No lower state came from starting with parallel or opposed spins."]}, "run_times": {"relaxation_and_ground_state": ["The learned potential PET-OMat, first guess at the structure, which DFT may not use (12 atoms): 10 s on 4 vCPUs (AMD EPYC).", "r²SCAN single point, 8 runs (12 atoms): from 15 s (200 k-points, light settings) to 52 s (200 k-points, spin-polarised, light settings) on 4 vCPUs (AMD EPYC), summing to 4.3 min.", "r²SCAN single point, 3 runs: from 14 s (12 atoms, 480 k-points) to 27 s (24 atoms, 100 k-points, spin-polarised, light settings) on 16 vCPUs (AMD EPYC), summing to 61 s.", "r²SCAN relaxation, 2 runs (12 atoms): 13 s (192 k-points, 5 steps) and 18 s (480 k-points, 4 steps) on 16 vCPUs (AMD EPYC).", "r²SCAN single point with band energies (12 atoms, 243 k-points, bands at 220 k-points): 17 s on 16 vCPUs (AMD EPYC).", "r²SCAN single point with density of states (12 atoms, 135 k-points, 1,080-point k-mesh for the density of states): 12 s on 16 vCPUs (AMD EPYC).", "r²SCAN+SOC single point with density of states (12 atoms, 135 k-points, 1,080-point k-mesh for the density of states): 49 s on 16 vCPUs (AMD EPYC).", "Together these used 63 vCPU-minutes."]}}